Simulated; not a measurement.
{"formula": "GdFe2", "space_group": "Fd-3m", "property": "relaxed structure and ground state", "method": {"name": "r²SCAN+rVV10", "program": "dft", "in_general": "The crystal is relaxed with density functional theory in a plane-wave PAW code, using r²SCAN+rVV10, with spin. That is r²SCAN, a meta-GGA functional, with the nonlocal rVV10 term for dispersion forces. DFT starts from a learned potential's guess (PET-MAD or PET-OMat) where that lies near the starting structure, and from the starting structure too where the guess goes far. A few collinear magnetic orders are tried wherever a moment survives, and the relaxation keeps the starting symmetry unless such an order lowers it. All this is at 0 K, for perfectly ordered crystals, without zero-point energy, spin–orbit coupling or a Hubbard U.", "caveats": ["In our tests, without rVV10, r²SCAN made most magnetic metals' net moments too large, a few by over half. A weak moment can be several times too large, and even a large one may not be real.", "r²SCAN puts the magnetic metals Cr, Fe and Co too low in energy beside many of their compounds, so one that has been made can seem unstable, most of all where that element is among its competing phases. In our tests, the formation energies of CoSb, Co₂P, Zr₂Co, HfCo₂, FeGe, FeSi and Cr₃Si lay about 0.1 to 0.2 eV per atom above measured ones, but those of Pt's alloys with Cr or Fe (CrPt₃, FePt, FePt₃ and Fe₃Pt) lay about as far below."]}, "notes": ["r²SCAN puts the magnetic metals Cr, Fe and Co too low in energy beside many of their compounds, so one that has been made can seem unstable, most of all where that element is among its competing phases. In our tests, the formation energies of CoSb, Co₂P, Zr₂Co, HfCo₂, FeGe, FeSi and Cr₃Si lay about 0.1 to 0.2 eV per atom above measured ones, but those of Pt's alloys with Cr or Fe (CrPt₃, FePt, FePt₃ and Fe₃Pt) lay about as far below.", "In our tests, without rVV10, r²SCAN made most magnetic metals' net moments too large, a few by over half. A weak moment can be several times too large, and even a large one may not be real."], "structure": {"origin_choice": 2, "cell": {"a": 7.345}, "sites": [["Gd", "8a", 0.125, 0.125, 0.125], ["Fe", "16d", 0.5, 0.5, 0.5]], "relaxed_in": "r²SCAN+rVV10", "starting_structure": "a calculated one from the Materials Project", "before_relaxation": {"space_group": "Fd-3m", "origin_choice": 2, "cell": {"a": 7.38}, "sites": [["Gd", "8a", 0.125, 0.125, 0.125], ["Fe", "16d", 0.5, 0.5, 0.5]]}}, "values": {"volume_Å3_per_atom": 16.51, "density_g_per_cm3": 9.01, "formation_energy_eV_per_atom": -0.008, "cohesive_energy_eV_per_atom": 4.72, "band_gap_eV": 0.0, "magnetic_order": "ferrimagnetic", "net_spin_moment_μB_per_formula_unit": 3.36, "largest_atomic_spin_moment_μB": 7.61}, "notes_on_the_results": {"notes": ["Relaxed GdFe₂: space group Fd-3m, 6 atoms in the primitive cell, 16.51 Å³ per atom, 9.01 g/cm³", "Neighbours: Gd has 12 Fe at 3.05 Å and 4 Gd at 3.18 Å. Fe has 6 Fe at 2.60 Å and 6 Gd at 3.05 Å [icosahedron].", "Formation energy: −0.008 eV per atom, from ferromagnetic hcp Gd (space group P6_3/mmc) and ferromagnetic bcc Fe (space group Im-3m).", "Cohesive energy: 4.72 eV per atom, from free atoms. The elements' own are Gd 4.29, Fe 4.92. The calculated values leave out spin–orbit coupling, which lowers the cohesive energy of this crystal by 0.04 eV per atom, to 4.68. That estimate has only the changes in the elements' own cohesive energies.", "Magnetism: ferrimagnetic, with a net moment of 3.36 μB per formula unit (μ₀M = 0.791 T). Spins are parallel out to 2.60 Å, and opposed in all of the Fe–Gd pairs at 3.05 Å and in none of the Gd–Gd pairs at 3.18 Å. The moments within atomic spheres, whose radii are about 0.4 of each atom's shortest bond and so grow with it, are Gd 7.61, Fe −2.62 μB.", "This is the lowest state found from 12 collinear starts. On the structure relaxed from parallel spins, rougher runs with fewer k-points give the states these energies in meV per Gd or Fe atom, by the share of pairs that are opposed: this order (none of Fe–Fe at 2.58 Å, none of Gd–Gd at 3.16 Å and all of Fe–Gd at 3.03 Å), −200; none of Fe–Fe at 2.58 Å, all of Gd–Gd at 3.16 Å and half of Fe–Gd at 3.03 Å, −95; 1/4 of Fe–Fe at 2.58 Å, 1/4 of Gd–Gd at 3.16 Å and 3/8 of Fe–Gd at 3.03 Å, −13.7; parallel, 0. With each relaxed and with the full k-points, this state lies 204 meV per Gd or Fe atom below parallel spins. The list leaves out further states, from −12.5 up.", "Band gap (r²SCAN+rVV10): none, so it is a metal. The density of states at the Fermi level, averaged over about 0.1 eV, is 0.81 per eV per atom. Its spin polarisation is 57%, in favour of the majority spin."]}, "run_times": {"this_calculation": ["r²SCAN+rVV10 single point, 14 runs (6 atoms, spin-polarised): from 5 s (5×5×5 k-mesh) to 27 s (7×7×7 k-mesh, light settings) on 4 vCPUs (AMD EPYC), summing to 2.7 min.", "r²SCAN+rVV10 single point, 3 runs (12 atoms, spin-polarised, light settings): from 10 s (256 k-points) to 24 s (216 k-points) on 16 vCPUs, summing to 56 s.", "r²SCAN+rVV10 relaxation, 2 runs (spin-polarised): 7 s (6 atoms, 432 k-points, 5 steps) and 1.7 min (12 atoms, 245 k-points, 6 steps) on 16 vCPUs.", "r²SCAN+rVV10 relaxation, 2 runs (6 atoms, 7×7×7 k-mesh, spin-polarised, 5 steps): 9 to 15 s each on 4 vCPUs (AMD EPYC).", "r²SCAN+rVV10 single point (6 atoms, 7×7×7 k-mesh, spin-polarised, light settings): 2.1 min on 4 vCPUs (AMD EPYC).", "r²SCAN+rVV10 single point with band energies (6 atoms, 1,024 k-points, bands at 96 k-points, spin-polarised): 9 s on 16 vCPUs (Intel Xeon).", "Together these used 67 vCPU-minutes."]}}